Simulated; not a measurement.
{"formula": "TiCrAl6", "space_group": "P4/mmm", "property": "magnetic moments under pressure", "method": {"name": "r²SCAN, from cells of slightly less and more volume with the shape and atoms relaxed, at 0 K", "program": "dft", "known_error": "In our tests of r²SCAN on three strongly magnetic metals, the net moment's fall with pressure was within 12% of the measured one in two of them, but three times too small in YFe₂, and in 29 crystals whose d ln m/d ln V was 1 or more, another meta-GGA found no magnetic order in half, and typically differed by a factor of two in the rest."}, "notes": ["The remaining notes are on the crystal's structure and ground state.", "r²SCAN puts the magnetic metals Cr, Fe and Co too low in energy beside many of their compounds, so one that has been made can seem unstable, most of all where that element is among its competing phases.", "r²SCAN can give a metal moments that are too large, or that the real one lacks, and can choose the wrong order."], "caution": "The crystal's structure or ground state is in some doubt; see the notes after the results.", "values": {"log_moment_slope_with_log_volume": 0.66, "hydrostatic_bulk_modulus_GPa": 110}, "structure": {"cell": {"a": 3.925, "c": 7.901}, "sites": [["Ti", "1a", 0, 0, 0], ["Cr", "1b", 0, 0, 0.5], ["Al", "1c", 0.5, 0.5, 0], ["Al", "1d", 0.5, 0.5, 0.5], ["Al", "4i", 0, 0.5, 0.2561]], "relaxed_in": "r²SCAN", "starting_structure": "a calculated one from the Alexandria database"}, "ground_state": {"method": "r²SCAN", "program": "dft", "energy_above_hull_meV_per_atom": 39, "magnetic_order": "ferromagnetic"}, "notes_on_the_results": {"notes": ["With 2% less and more volume (steps of 0.02 in ln V), and the shape and atoms relaxed, in the same magnetic order, the pressure changes by +2.30 and −2.11 GPa, which is a bulk modulus of 110 GPa. Each 1% of volume changes a by 0.34% and c by 0.33%.", "The integral of the spin density's size, which is 0.50 μB per atom, changes by −1.32% when squeezed and by +1.32% when stretched, so d ln m/d ln V is 0.66. The net moment changes by −0.017 and +0.018 μB per formula unit.", "The remaining notes are on the crystal's structure and ground state.", "Another structure of this formula, one built by analogy with a form of TiMoAl₆, in space group P4/mmm too but with its atoms arranged differently, lies 29 meV per atom below the crystal."]}, "run_times": {"this_property": ["r²SCAN relaxation in a fixed cell, 5 runs (8 atoms, 810 k-points, spin-polarised): from 8 s to 15 s (both of those: 1 step) on 16 vCPUs, summing to 59 s."]}}